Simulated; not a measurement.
{"formula": "Sr2IrO4", "space_group": "I4/mmm", "property": "band gap", "method": {"name": "HSE06, without phonons or spin–orbit coupling", "program": "dft"}, "notes": ["HSE06 exaggerates a metal's splitting of the spins, and can make a half-metal of one that really has no such gap, or no moments.", "The calculation keeps the crystal's symmetry, so it could miss a gap that needs orbitals or charges to order, or atoms to pair.", "Spin–orbit coupling, which is left out, can open a gap in a partly filled 4d or 5d shell.", "An atomic sphere holds only a third to three quarters of a 4d or 5d ion's spin.", "The remaining notes are on the crystal's structure and ground state.", "A real form can lie above another if it is made at high pressure or temperature. DFT can also misrank two forms, as r²SCAN puts rutile above anatase, and hcp Co above bcc.", "Without a U, r²SCAN can turn an insulating oxide or halide with moments into a metal.", "The magnetic orders were compared without spin–orbit coupling, which is strong on Ir, and can change which is lowest.", "r²SCAN can give a metal moments that are too large, or that the real one lacks, and can choose the wrong order."], "caution": "Some of these results are doubtful; see the notes after them.", "structure": {"cell": {"a": 3.911, "c": 12.667}, "sites": [["Sr", "4e", 0, 0, 0.3538], ["Ir", "2a", 0, 0, 0], ["O", "4c", 0, 0.5, 0], ["O", "4e", 0, 0, 0.1626]], "relaxed_in": "r²SCAN", "starting_structure": "a calculated one from the Materials Project"}, "values": {"band_gap_eV": 0.0, "gap_of_one_spin_eV": 1.37, "sizes_of_the_largest_moments_within_atomic_spheres_μB": {"Ir": 0.48, "O": 0.16}}, "measured": ["Measured on Sr2IrO4 (layered perovskite, K2NiF4 type, I41/acd): band gap 0.7 eV (77 K, scanning tunnelling spectroscopy).", "Measured on Sr2IrO4 (I41/acd): band gap 0.62 eV (charge gap).", "Measured on Sr2IrO4 (tetragonal layered perovskite, I41/acd): ordered moment 0.208 μB (single crystal, for Ir, 4 K, single-crystal neutron diffraction).", "Measured on Sr2IrO4 (single-layer Ruddlesden-Popper, tetragonal, I41/acd): ordered moment 0.29 μB (for Ir, neutron powder diffraction).", "Measured on Sr2IrO4 (tetragonal layered perovskite, I41/acd): ordered moment 0.36 μB (single crystal, for Ir, single-crystal neutron scattering)."], "ground_state": {"method": "r²SCAN", "program": "dft", "energy_above_hull_meV_per_atom": 26, "band_gap_eV": 0.0, "band_gap_with_spin_orbit_eV": 0.0, "magnetic_order": "ferromagnetic", "kind_of_order_is_decided_in_this_method": false}, "notes_on_the_results": {"notes": ["It is a half-metal in HSE06: the majority spin has a gap of 1.37 eV, with the Fermi level about 0.6 eV above the gap's lower edge.", "In r²SCAN it isn't a half-metal.", "The remaining notes are on the crystal's structure and ground state.", "Another structure of this formula, a measured one (COD 1521812) in space group I4_1/acd, lies 19 meV per atom below the crystal.", "The magnetic order is undecided, since the lowest states are too close to rank with confidence.", "Spin–orbit coupling takes the ground state's density of states at the Fermi level from 0.30 to 0.36 per eV per atom.", "Spin–orbit coupling takes the ground state's largest spin moment from 0.42 to 0.14 μB."], "on_the_method": {"known_error": "In our tests HSE06 and r²SCAN disagreed on which magnets are half-metals, as on Co₂MnSi and Co₂FeSi, and we have no test of one spin's gap against measurement."}}, "run_times": {"this_property": ["HSE06 single point with band energies, 2 runs (7 atoms, 147 k-points, bands at 3 k-points, spin-polarised): 31 to 65 s each on 16 vCPUs (AMD EPYC).", "PBEsol+U single point, 4 runs (7 atoms, 32 k-points, spin-polarised): 3 to 16 s each on 4 vCPUs, summing to 40 s.", "PBEsol+U search for the lowest filling of the orbitals (7 atoms, 32 k-points, spin-polarised, light settings): 13 s on 4 vCPUs (Intel Xeon).", "Together these used 29 vCPU-minutes."]}}